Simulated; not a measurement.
{"formula": "NiCoO3", "space_group": "P-1", "property": "band gap and magnetic moments under pressure", "method": {"name": "r²SCAN+U (U = 2.4 eV on Ni and 2.3 eV on Co), from cells of slightly less and more volume with the shape and atoms relaxed, at 0 K", "program": "dft", "known_error": "In our tests of r²SCAN on nine mostly stiff crystals without moments, the gap's dE/d ln V was on average 1.0 eV from the measured one and its dE/dP 7 meV per GPa, though a soft crystal's error per GPa can be many times that, and those tests say nothing of a magnet's slopes."}, "notes": ["The remaining notes are on the crystal's structure and ground state.", "In our tests on oxides, the gap in r²SCAN with a U missed measured ones by 0.5 eV on average, and was about as often too wide as too narrow.", "r²SCAN+U can choose the wrong magnetic order, or give one to a crystal that really has none.", "With a U, an order of the d orbitals can distort a crystal far more than it really does."], "caution": "Some of these results are doubtful; see the notes after them.", "values": {"gap_slope_with_pressure_meV_per_GPa": null, "gap_slope_with_log_volume_eV": null, "least_direct_gap_slope_with_log_volume_eV": 3.91, "log_moment_slope_with_log_volume": 0.96, "hydrostatic_bulk_modulus_GPa": 206}, "structure": {"cell": {"a": 4.832, "b": 4.834, "c": 5.256, "alpha": 116.68, "beta": 90.55, "gamma": 119.34}, "sites": [["Ni", "2i", 0.1451, 0.2887, 0.4329], ["Co", "2i", 0.3362, 0.6853, 0.0255], ["O", "2i", 0.0633, 0.7866, 0.231], ["O", "2i", 0.2759, 0.8204, 0.7637], ["O", "2i", 0.4497, 0.5079, 0.2329]], "relaxed_in": "r²SCAN+U (U = 2.4 eV on Ni and 2.3 eV on Co)", "starting_structure": "a calculated one from the Materials Project"}, "ground_state": {"method": "r²SCAN+U", "program": "dft", "energy_above_hull_meV_per_atom": 65, "band_gap_eV": 1.0, "magnetic_order": "antiferromagnetic"}, "notes_on_the_results": {"notes": ["With 2% less and more volume (steps of 0.02 in ln V), and the shape and atoms relaxed, in the same magnetic order, the pressure changes by +4.30 and −3.95 GPa, which is a bulk modulus of 206 GPa. Each 1% of volume changes a by 0.29%, b by 0.30% and c by 0.38%, and the angles too.", "The r²SCAN+U gap changes by −77 meV when squeezed and by +63 meV when stretched. Those make no single slope. The squeezed side alone gives a dE/d ln V of 3.85 eV and the stretched side 3.14, and neither counts as a result.", "The least direct gap changes by −84 meV when squeezed and by +72 meV when stretched, so its dE/d ln V is 3.91 eV and its dE/dP is −18.9 meV per GPa.", "The integral of the spin density's size, which is 0.58 μB per atom, changes by −1.96% when squeezed and by +1.86% when stretched, so d ln m/d ln V is 0.96.", "The remaining notes are on the crystal's structure and ground state.", "The crystal's relaxation began in space group R-3 with 10 atoms in the primitive cell, and didn't keep that symmetry.", "Against the structure on which the magnetic orders were first compared, the lowest one's relaxation strains the crystal by up to 1.5% and shifts atoms by up to 0.04 Å."]}, "run_times": {"this_property": ["r²SCAN+U relaxation in a fixed cell, 9 runs (20 atoms, 224 k-points, spin-polarised): from 23 s (2 steps) to 2.1 min (7 steps) on 16 vCPUs, summing to 10 min.", "r²SCAN+U single point with band energies, 3 runs (20 atoms, 224 k-points, bands at 93 k-points, spin-polarised): 17 to 47 s each on 16 vCPUs, summing to 1.7 min.", "Together these used 3.2 vCPU-hours."]}}